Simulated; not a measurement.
{"formula": "LaBN2", "space_group": "P-1", "property": "lattice thermal conductivity", "of": {"temperature_K": 600}, "method": {"name": "the phonons' Boltzmann equation with three-phonon, four-phonon and isotope scattering, and wave-like tunnelling between branches, on forces from r²SCAN", "program": "The DFT code, phono3py 4.13 and FourPhonon 1.3, with our own scripts for the force constants", "known_error": "In our test of r²SCAN near 300 K on 44 crystals that are bonded in three dimensions, it lay typically 13% above single crystals' measured values and 50% above polycrystals', and one in ten was off by a factor of 2."}, "notes": ["The conductivity is a mean over directions, for the perfect lattice as it is at 0 K, whether or not that survives to this temperature.", "The force constants were fitted to the forces in 142 randomly displaced supercells, with Born charges found by perturbation theory with r²SCAN.", "The strongest bonds set the cubic forces' share, which says little of a loosely held atom.", "The carriers' medians are weighted by the heat that each mode carries, and that of the free path needn't be the product of the other two. These medians follow whichever modes still carry the heat, so more scattering can raise them.", "Branches are counted from the lowest at each wavevector.", "The phonons' mesh has 245 wavevectors, and a listed mode's share of the heat is that of all its equivalent wavevectors together. The modes nearest Γ also stand for the longer waves that the mesh misses, so their shares, and those of the lowest frequencies, depend on the mesh.", "Tunnelling between branches is in the conductivity, and is left out of the shares of the heat and of the medians.", "The grains' walls are taken to scatter every phonon. The values by axis within one grain have the bulk crystal's tunnelling.", "An element's sites are numbered in the order in which the structure lists them.", "Wavevectors q are in the reciprocal axes of the conventional cell.", "The remaining notes are on the crystal's structure and ground state.", "The gap in r²SCAN is typically 20 to 30% too narrow, by our tests."], "values": {"conductivity_W_per_m_K": 2.2, "conductivity_by_axis_W_per_m_K": {"a": 2.0, "b": 1.8, "c": 2.4}, "principal_conductivities_W_per_m_K": [1.6, 2.3, 2.6], "isotopically_pure_conductivity_W_per_m_K": 2.2, "conductivity_in_100_nm_grains_W_per_m_K": 1.8, "conductivity_by_axis_within_one_100_nm_grain_W_per_m_K": {"a": 1.7, "b": 1.5, "c": 2.0}, "frequency_below_which_heat_is_carried_in_100_nm_grains_cm-1": {"50%": 68, "90%": 284}, "percent_of_heat_by_the_lowest_three_branches_in_100_nm_grains": 59, "lattice_thermal_diffusivity_mm2_per_s": 0.79, "isochoric_heat_capacity_MJ_per_m3_K": 2.76, "heat_carriers": {"median_free_path_nm": 16, "median_speed_km_per_s": 2.7, "median_lifetime_ps": 5.3, "percent_of_heat_capacity_that_carries_half_the_heat": 0.56}, "frequency_below_which_heat_is_carried_cm-1": {"50%": 56, "90%": 227}, "percent_of_heat_by_frequency_cm-1": {"0 to 50": 40, "50 to 100": 33, "100 to 150": 11, "150 to 200": 5, "200 to 250": 2, "250 to 300": 2, "300 to 350": 2, "350 to 400": 1, "over 400": 4}, "percent_of_heat_by_branch": {"1": 21, "2": 25, "3": 20, "4": 6, "5": 1, "6": 1, "7 to 72": 26}, "modes_that_carry_the_most_heat": [{"branch": 3, "at": "q = (1/7, 0, 0)", "equivalent_wavevectors": 2, "frequency_cm-1": 52, "speed_km_per_s": 6.1, "lifetime_ps": 10, "percent_of_heat": 4.1}, {"branch": 3, "at": "q = (1/7, −1/7, 0)", "equivalent_wavevectors": 2, "frequency_cm-1": 42, "speed_km_per_s": 4.8, "lifetime_ps": 13, "percent_of_heat": 3.1}, {"branch": 1, "at": "q = (0, 0, 1/5)", "equivalent_wavevectors": 2, "frequency_cm-1": 27, "speed_km_per_s": 3.0, "lifetime_ps": 24, "percent_of_heat": 2.8}, {"branch": 3, "at": "q = (0, 1/7, 0)", "equivalent_wavevectors": 2, "frequency_cm-1": 45, "speed_km_per_s": 5.3, "lifetime_ps": 9.0, "percent_of_heat": 2.6}, {"branch": 1, "at": "q = (0, 1/7, 0)", "equivalent_wavevectors": 2, "frequency_cm-1": 24, "speed_km_per_s": 2.8, "lifetime_ps": 31, "percent_of_heat": 2.5}, {"branch": 2, "at": "q = (1/7, −1/7, 0)", "equivalent_wavevectors": 2, "frequency_cm-1": 25, "speed_km_per_s": 3.0, "lifetime_ps": 26, "percent_of_heat": 2.5}, {"branch": 2, "at": "q = (0, 0, 1/5)", "equivalent_wavevectors": 2, "frequency_cm-1": 34, "speed_km_per_s": 3.7, "lifetime_ps": 14, "percent_of_heat": 2.4}, {"branch": 2, "at": "q = (1/7, 0, 0)", "equivalent_wavevectors": 2, "frequency_cm-1": 31, "speed_km_per_s": 3.6, "lifetime_ps": 15, "percent_of_heat": 2.1}], "heat_capacity_weighted_anharmonic_linewidth_percent_of_frequency": 2.7, "cubic_forces_at_classical_thermal_displacements_percent_of_harmonic": 17, "four_phonon_percent_of_heat_carrying_phonons_scattering": 9, "tunnelling_percent_of_conductivity": 19}, "structure": {"cell": {"a": 6.613, "b": 6.929, "c": 7.817, "alpha": 105.95, "beta": 90.6, "gamma": 115.89}, "sites": [["La", "2i", 0.0332, 0.2826, 0.0782], ["La", "2i", 0.0394, 0.2852, 0.5627], ["La", "2i", 0.4436, 0.1629, 0.7979], ["B", "2i", 0.2342, 0.0809, 0.2744], ["B", "2i", 0.3984, 0.7095, 0.8269], ["B", "2i", 0.3987, 0.7215, 0.5143], ["N", "2i", 0.0125, 0.0169, 0.7516], ["N", "2i", 0.2625, 0.5909, 0.3402], ["N", "2i", 0.2665, 0.5548, 0.9212], ["N", "2i", 0.2723, 0.7149, 0.6709], ["N", "2i", 0.3535, 0.1401, 0.4559], ["N", "2i", 0.356, 0.1314, 0.1218]], "relaxed_in": "r²SCAN", "starting_structure": "a measured one from the Crystallography Open Database"}, "ground_state": {"method": "r²SCAN", "program": "dft", "energy_above_hull_meV_per_atom": 0, "magnetic_order": "none"}, "notes_on_the_results": {"notes": ["The direction of the lowest principal value lies 26° from b.", "The conductivity would be 8% higher without four-phonon scattering, and unchanged in the relaxation-time approximation.", "Our own correction for the longest sound waves, which phono3py's mesh samples poorly, gives 15% of the conductivity.", "Tunnelling isn't calculated again for the mean values without four-phonon scattering, with one isotope of each element and in grains, but is held at 0.41 W/(m K).", "By the fitted force constants, the lowest optical mode at Γ is 72 cm⁻¹, with 97% of its kinetic energy on La (78% on La3 and 15% on La1); and the lowest mode of the waves that double the cell, at q = (0, 1/2, 0), is 50 cm⁻¹, with 87% of its kinetic energy on La (64% on La3 and 12% on La2).", "A separate calculation of its harmonic spectrum, by frozen waves, found no imaginary mode at its own wavevectors.", "The remaining notes are on the crystal's structure and ground state.", "An estimate puts this formula's other structure higher. It rests on a stored DFT result in the DFT code's r²SCAN+rVV10, shifted by a fit to the scale of the DFT code's r²SCAN. Only the shift depends on a structure that a learned potential relaxed."]}, "run_times": {"this_property": ["Drawing of randomly displaced supercells: 5 s on 4 vCPUs (AMD EPYC).", "r²SCAN single point, 138 runs: from 7 s (72 atoms, 4 k-points) to 38 s (120 atoms, 2×2×2 k-mesh) on 16 vCPUs (AMD EPYC), summing to 37 min.", "r²SCAN single point, 8 runs (2 k-points): from 17 s (72 atoms) to 29 s (96 atoms) on 4 vCPUs (AMD EPYC), summing to 3.3 min.", "r²SCAN DFPT permittivity and Born charges with their ground state (24 atoms, 48 k-points, further k-points of its own for the field's response): 24 s on 16 vCPUs (AMD EPYC).", "phono3py and FourPhonon, phonon Boltzmann transport with three-phonon scattering and randomly sampled four-phonon processes, after a fit of force constants to given forces (24 atoms, 245 three-phonon q-points): 21 min on 16 vCPUs (Intel Xeon).", "Together these used 16 vCPU-hours."]}}